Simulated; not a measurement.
{"formula": "LiCrSnCl6", "space_group": "P-31c", "property": "Mössbauer parameters", "of": {"nucleus": "119Sn"}, "method": {"name": "r²SCAN", "program": "dft", "known_error": "In our tests its isomer shifts missed 27 measured ones by 0.12 mm/s on average, and its splittings were typically a quarter off, and too large for tin(II)."}, "notes": ["The parameters are for atoms at rest. Velocities are for the γ ray of 23.87 keV. They are calculated without the U, on the structure and in the magnetic order that r²SCAN+U gave. The splitting has the sign of eQVzz, for the excited level's tabulated quadrupole moment Q of −132 mb (Stone, IAEA, INDC(NDS)-0833, 2021).", "The hyperfine field rests on the calculated magnetic order, leaves out its orbital and dipolar parts, and isn't given as a value. At Sb in Pd₂MnSb it was 15% too large (Phys. Rev. C 13, OSTI 7362589).", "The isomer shift is against CaSnO₃ or SnO₂, from the density at the nucleus by a straight line that is fitted to the measured shifts of 27 sites. How well it ranks similar crystals hasn't been tested.", "Spin–orbit coupling is left out, which can move the gradients at and beside Sn. In our tests it moved some heavy elements' by next to nothing, and Bi's in Bi₂Se₃ by over half.", "The gradients are those of the magnetic state, whose order, uneven filling of the orbitals or slight distortion can give a site a gradient or an asymmetry that the structure's symmetry forbids.", "The remaining notes are on the crystal's structure and ground state.", "In our tests on five chlorides and bromides, the gap in r²SCAN with a U was up to 1.5 eV too narrow.", "r²SCAN+U can choose the wrong magnetic order, or give one to a crystal that really has none."], "values": {"sites": {"Sn": {"isomer_shift_mm_per_s": 4.34, "quadrupole_splitting_mm_per_s": 0.11, "Vzz_1e21_V_per_m2": -1.39, "asymmetry": 0.0, "Vzz_axis": "along c", "contact_hyperfine_field_T": null}}}, "structure": {"cell": {"a": 6.373, "c": 12.058}, "sites": [["Li", "2c", "1/3", "2/3", 0.25], ["Cr", "2d", "2/3", "1/3", 0.25], ["Sn", "2b", 0, 0, 0], ["Cl", "12i", 0.02, 0.3729, 0.6371]], "relaxed_in": "r²SCAN+U (U = 1 eV on Cr)", "starting_structure": "a calculated one from the Alexandria database"}, "ground_state": {"method": "r²SCAN+U", "program": "dft", "energy_above_hull_meV_per_atom": 35, "magnetic_order": "antiferromagnetic"}, "notes_on_the_results": {"notes": ["At Sn the calculation gives a contact hyperfine field of size 2.4 T.", "By Löwdin's projections, Sn's valence shell holds 1.94 s and 1.24 p electrons, of which the p orbital along the axis of Vzz holds 0.43 electrons, and the two across it 0.41 each on average. These counts move charge from anions to cations, so they compare only between sites with like neighbours, and to about 0.03 electron. In our tests an imbalance of under 0.2 electron followed the gradient poorly. In a few test crystals an s electron was worth about +3.6 mm/s of shift, and a p electron −0.4."]}, "run_times": {"this_property": ["r²SCAN single point, 2 runs (36 atoms, spin-polarised): 17 s (12 k-points) and 50 s (54 k-points) on 16 vCPUs (Intel Xeon).", "r²SCAN single point with electric field gradients (36 atoms, 54 k-points, spin-polarised): 79 s on 16 vCPUs (Intel Xeon).", "r²SCAN single point (36 atoms, 54 k-points, spin-polarised): 4.0 min on 16 vCPUs (Intel Xeon).", "Together these used 1.7 vCPU-hours."]}}